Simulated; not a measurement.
{"formula": "Sr2EuUO6", "space_group": "P2_1/c", "property": "magnetic ground state among collinear orders", "method": {"name": "r²SCAN", "program": "dft", "known_error": "On compounds of Ce, Yb and the actinides in our tests, it told rightly whether a magnet has a net moment or is an antiferromagnet in 29 of 41, and gave moments to 30 of 43 that have no magnetic order. Its competing phases and elements may have used any of our builds. Put on one zero, their energies agreed within 0.13 meV per atom in nine of ten, but about one magnetic run in fifty ended in another state."}, "notes": ["The moments are spins alone, and a site's is that within a sphere whose radius is about 0.4 of its atom's shortest bond.", "A label such as O1 counts that element's sites, in the structure's order.", "The values with spin–orbit coupling rest on a further run, with no atom moved and the spins started along c. All the others leave it out.", "r²SCAN can make the volume of a compound of divalent Eu 5% too small. It also binds trivalent Eu too weakly, by about 0.6 eV for each Eu atom beyond its usual error, in our test against measurement.", "A partly filled 5f shell has several states in r²SCAN, and a calculation can end in one that is up to 0.1 eV per atom above the lowest, with another gap and another ranking of the magnetic orders.", "The moments on uranium are the spins alone, without the orbital moment, which opposes the spin and is usually as large or larger. The real moments on uranium, and their order, may be quite different, or they may vanish.", "r²SCAN can give a metal moments that are too large, or that the real one lacks, and can choose the wrong order."], "caution": "Some of these results are doubtful; see the notes after them.", "structure": {"cell": {"a": 5.993, "b": 6.157, "c": 10.448, "beta": 125}, "sites": [["Sr", "4e", 0.2344, 0.0478, 0.7477], ["Eu", "2a", 0, 0, 0], ["U", "2d", 0.5, 0, 0.5], ["O", "4e", 0.1621, 0.1884, 0.4476], ["O", "4e", 0.2487, 0.7166, 0.4354], ["O", "4e", 0.3733, 0.0484, 0.2645]], "relaxed_in": "r²SCAN", "starting_structure": "a guess, made by putting other elements into another crystal's structure, and relaxing or resizing it with learned potentials"}, "values": {"magnetic_order": "antiferromagnetic", "kind_of_order_is_decided_in_this_method": false, "net_moment_μB_per_formula_unit": 0.0, "site_moments_μB": {"Eu": [6.2, -6.2], "U": [0.58, -0.58], "O1": [0.03, -0.03], "O2": [0.03, -0.03], "O3": [0.03, -0.03, 0.0]}, "with_spin_orbit": {"sizes_of_spin_moments_μB": {"Eu": 6.18, "U": 0.52}}, "without_it_on_the_same_k_points": {"sizes_of_spin_moments_μB": {"Eu": 6.2, "U": 0.58}}, "list_of_orders": [{"order": "the ground state's order (spins opposed in none of the U–U pairs at 5.99 Å, half at 6.06 Å, none at 6.16 Å, half of the Eu–U pairs at 4.28 Å and none at 4.30 Å)", "energy_meV_per_magnetic_atom": -2.7}, {"order": "spins opposed in all of the U–U pairs at 5.99 Å, half at 6.06 Å, none at 6.16 Å, none of the Eu–U pairs at 4.28 Å and half at 4.30 Å", "energy_meV_per_magnetic_atom": -1.9}, {"order": "spins opposed in none of the U–U pairs at 5.99 Å, all at 6.06 Å, none at 6.16 Å, all of the Eu–U pairs at 4.28 Å and none at 4.30 Å", "energy_meV_per_magnetic_atom": -1.8}, {"order": "Eu opposed to U (spins opposed in none of the U–U pairs at 5.99 Å, none at 6.06 Å, none at 6.16 Å, all of the Eu–U pairs at 4.28 Å and all at 4.30 Å)", "energy_meV_per_magnetic_atom": 0}]}, "ground_state": {"method": "r²SCAN", "program": "dft", "energy_above_hull_meV_per_atom": 0}, "notes_on_the_results": {"notes": ["By their coarse meshes of k-points, the list's energies can be several meV off.", "Its Eu has a moment of about 6 μB, which marks it as trivalent, or nearly so. The real trivalent ion has no moment in its ground state, since its orbital moment, which is left out here, cancels its spin. r²SCAN also puts its one empty majority-spin 4f level at or just above the Fermi level, which closes any real gap or makes it far too narrow.", "The magnetic order is undecided, since the lowest states are too close to rank with confidence. One of them has a net moment of 6.4 μB per formula unit, and the values are for another. U spins are parallel out to 5.99 Å, and opposed in half of the U–U pairs at 6.06 Å and in none at 6.16 Å. Eu spins are parallel out to 5.99 Å, and opposed in half of the Eu–Eu pairs at 6.06 Å and in none at 6.16 Å. The spins form (001) layers 4.3 Å apart, two up and two down.", "This is the lowest state found from 21 collinear starts. The list's distances and energies, per Eu or U atom, are from rougher runs with fewer k-points, on the structure relaxed from parallel spins. With the full k-points, and relaxed only where that promised a gain, this state lies 2.7 meV per Eu or U atom below the state that parallel spins led to. Relaxing this order promised next to no gain, so its structure is the one to which the parallel start relaxed. Some spins of a parallel start turned over by themselves, so there is no relaxed parallel state to compare with. The list leaves out further states, from −1.8 up.", "r²SCAN puts europium's filled 4f states too high, which often closes a gap. In that functional the crystal's electrons nearly fill whole bands, so the real one may well be a semiconductor. r²SCAN puts the filled 5f levels of uranium too high and the empty ones too low, which can close a gap. Such salts are usually insulators, so the real crystal may well have a gap."]}}